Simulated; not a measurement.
{"formula": "Ba2IrIn", "space_group": "Cm", "property": "magnetic moments under pressure", "method": {"name": "r²SCAN+rVV10, from cells of slightly less and more volume with the shape and atoms relaxed, at 0 K", "program": "dft", "known_error": "In our tests of r²SCAN on three strongly magnetic metals, the net moment's fall with pressure was within 12% of the measured one in two of them, but three times too small in YFe₂, and in 29 crystals whose d ln m/d ln V was 1 or more, another meta-GGA found no magnetic order in half, and typically differed by a factor of two in the rest."}, "notes": ["Its molecules, chains or layers are only weakly bound to one another, so the modulus, and any slope per GPa, is rough.", "The values leave out spin–orbit coupling."], "caution": "Some of these results are doubtful; see the notes after them.", "structure": {"cell": {"a": 8.835, "b": 4.236, "c": 8.8, "beta": 106.6}, "sites": [["Ba", "2a", 0, 0, 0], ["Ba", "2a", 0.1449, 0, 0.5115], ["Ir", "2a", 0.4673, 0, 0.2551], ["In", "2a", 0.7723, 0, 0.2559]], "relaxed_in": "r²SCAN+rVV10", "starting_structure": "a calculated one from the Alexandria database"}, "values": {"log_moment_slope_with_log_volume": -8.21, "hydrostatic_bulk_modulus_GPa": 10.1}, "ground_state": {"method": "r²SCAN+rVV10", "program": "dft", "energy_above_hull_meV_per_atom": 127, "magnetic_order": "ferromagnetic", "kind_of_order_is_decided_in_this_method": false}, "notes_on_the_results": {"notes": ["With 2% less and more volume (steps of 0.02 in ln V), and the shape and atoms relaxed, in the same magnetic order, the pressure changes by +0.19 and −0.21 GPa, which is a bulk modulus of 10.1 GPa. Each 1% of volume changes a by −0.06%, b by 0.22% and c by 0.75%, and the angles too.", "The integral of the spin density's size, which is 0.11 μB per atom, changes by +17.71% when squeezed and by −15.15% when stretched, so d ln m/d ln V is −8.21. The net moment changes by +0.087 and −0.057 μB per formula unit.", "Its elastic constants didn't settle whether the structure is mechanically stable, and these results are for it with its symmetry kept.", "The remaining notes are on the crystal's structure and ground state.", "The magnetic order is undecided, since no order with opposed spins was tried. DFT often gives a metal weak moments that the real one lacks, so this one's may not be real."]}, "run_times": {"this_property": ["r²SCAN+rVV10 relaxation in a fixed cell, 9 runs (4 atoms, 1,512 k-points, spin-polarised): from 58 s (1 step) to 5.9 min (3 steps) on 16 vCPUs, summing to 24 min."]}}